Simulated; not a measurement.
{"film": "amorphous In–Ga–Zn oxide (In:Ga:Zn = 3:1:1)", "defect": "an oxygen vacancy", "method": "Plane-wave PAW DFT in VASP 6.6.1, with the potentials In_d, Ga_d_GW, Zn, O and H, at 450 eV, in a periodic amorphous cell of about 72 metal atoms, made self-consistent at the one k-point (¼, ¼, ¼). Each run begins with a rough one in PBEsol, which in a charged cell gives a BRMIX warning, as it starts from neutral atoms. Every run is a single point at a structure that r²SCAN relaxed in our DFT code, in a cell that a learned potential had quenched. A defect's structure is a minimum from a search about one site. It needn't be the lowest there, nor its charge the stable one. The cell has one defect for about 100 O, and a uniform background cancels any charge. Its O are matched to the perfect film's by the least movement, which also names any vacant site, and a distance from the defect is from the nearest of that site and its H. r²SCAN and LAK are meta-GGAs, and HSE06 is a screened hybrid. A shift is a core electron's binding energy, as XPS sees it, less its element's mean in the perfect cell. An initial-state shift has no hole, and is that of the depth of r²SCAN's 1s level, for the metals too. A shift with the hole comes from the cost in total energy of taking an electron from one atom's O 1s, In 3d, Ga 2p or Zn 2p shell and out of the cell, while the valence electrons relax, without spin, and the atoms and the other core electrons are held. That cost less the 1s level's depth is set against its mean over eight O, or two atoms of that metal, drawn at random from the perfect cell, and the difference is added to the initial-state shift. A defect's cell is aligned with the perfect one on the levels of the half of the atoms that lie furthest from the defect. The atoms described are any hydroxyl's O, the nearest metal to any H on metal and, where electrons are trapped, the nearby metal or pair of metals whose spheres gain most s electrons in r²SCAN. Beside an H, those must also match the metals that hold the electrons in our DFT code. If that leaves no O or no metal, the most changed one is added, which is that within 4 Å whose 1s level the defect moves most, up or down. In, Ga and Zn count as bonded to O within 2.65, 2.35 and 2.5 Å, and to H within 2.45, 2.2 and 2.25, and H to O within 1.3.", "film's_making": "The film is modelled by 8 cubic, periodic and stoichiometric cells of 168 atoms, with no surface and no hydrogen of their own. A learned potential cooled each from a melt, at 10 K/ps from 1,900 to 700 K, at no pressure. r²SCAN relaxed the cells to zero pressure, though a cube keeps a shear stress of about 1 GPa, and aged them: it put a vacancy (neutral, and +2) or a proton at each O, or a hydride beside each metal atom, relaxed, undid that and relaxed again, and kept any form that was over 0.04 eV lower with no O–O or metal–metal bond. A wider search can still find lower ones. A sputtered or ALD film isn't made so, and its structure may differ.", "known_errors": "An initial-state shift can have the wrong sign beside a defect: in our first 450 or so defects, r²SCAN's hole added 0.4 to 1.0 eV at a hydroxyl, and took 0.3 to 1.0 eV from a metal with trapped electrons, 0.2 ± 0.1 from a hydride's metal and 0.1 ± 0.2 from an O beside a vacancy. Beside a charged defect that was alone, with no free carriers, the shifts would be roughly 0.2 eV higher for each positive charge and lower for each negative one, which can be 100% of them, and that isn't added. The few drawn atoms leave the zero of the shifts with a hole unsure by about 0.04 eV, or 8% of a shift of 0.5 eV. In five defects' cells, a cutoff of 600 eV or four k-points moved r²SCAN's shifts by at most 0.01 eV, or 2% of their mean size. Between gases, such shifts were within about 5% of those of PySCF with all electrons, though each metal had only two or three gases. No larger cell was tried, and no second code has repeated a film.", "lab_check": "Against hydroxyls' measured O 1s shifts in eight crystalline hydroxides and oxyhydroxides, r²SCAN's were 14% (0.16 eV) off on average, mostly too small, which passes our bar of 25%. LAK's and HSE06's were 12% off. In amorphous InGaZnO₄, ZnGa₂O₄ and ZnAl₂O₄, seven separations of O 1s from a metal's line, less the same in that metal's own oxide, were 92% (0.23 eV) off in r²SCAN, which misses that bar, though the sources themselves scatter by 0.1 to 0.3 eV. The shifts of metal–metal bonds in GaSe and InSe had the right sign and were 33% too small, but are too few for a test. No shift at a vacancy or a hydride was checked.", "series": "XPS shifts: oxygen vacancies in amorphous In–Ga–Zn oxide (In:Ga:Zn = 3:1:1)", "cell": {"name": "cell 6, site 84", "atoms_with_no_defect": "In42 Ga14 Zn14 O98", "side_Å": 13.04, "film's_density_g/cm³": 6.27}, "charge": "0", "metals_about_the_vacant_site_in_the_perfect_film": "In4", "atoms_within_4_Å_of_the_defect_or_described_below,_by_their_numbers_in_this_cell,_xyz_in_Å": "the vacant site: 0.00 0.00 0.00; In 36: -0.12 -0.73 1.61; In 22: -1.62 1.23 -0.46; In 16: 1.77 1.35 -0.98; O 84: -1.23 0.10 -2.24; In 15: -0.13 -1.72 -1.91; O 97: 0.05 2.46 -1.44; O 165: 1.43 -0.06 -2.48; O 115: 1.33 -2.50 -0.68; O 105: 1.98 -0.85 2.37; O 134: -1.91 0.36 2.55; O 101: -1.81 -2.15 1.61; O 131: 2.83 1.69 0.65; O 98: -1.53 3.00 0.86; O 136: -3.52 0.32 -0.09; O 86: -2.08 -2.55 -1.36; O 78: 0.43 2.26 2.96; In 29: 0.02 1.30 -3.54; Ga 43: -0.22 3.91 -0.23", "about_this_form": ["In r²SCAN this form's highest filled level lies 0.3 to 0.7 eV under the conduction edge. "], "atoms": [{"line": "O 1s of atom 84", "is": "the most changed O within 4 Å", "neighbours_(and_how_many_O_each_metal_has)": "Zn at 1.99 Å (4 O), In at 2.15 Å (5 O), In at 2.15 Å (5 O), In at 2.17 Å (6 O)", "from_the_defect_Å": 2.56, "in_the_perfect_film": "Zn at 1.96 Å (4 O), In at 2.13 Å (6 O), In at 2.13 Å (6 O), In at 2.18 Å (6 O)", "moved_from_there_Å": 0.17, "initial-state_shift_in_r²SCAN_eV": 0.29, "of_which_the_change_from_the_perfect_film_eV": 0.37, "shift_with_the_hole_eV": {"r²SCAN": 0.11, "LAK": 0.08, "HSE06": 0.1}}, {"line": "In 3d of atom 36", "is": "a metal with a share of the trapped electrons", "neighbours": "O at 2.21, 2.23, 2.29 and 2.42 Å; nearest metal In at 3.22 Å", "from_the_defect_Å": 1.77, "in_the_perfect_film": "O at 2.10, 2.12, 2.14, 2.26 and 2.26 Å; nearest metal Ga at 3.19 Å", "moved_from_there_Å": 0.35, "s_electrons_gained_in_r²SCAN": 0.13, "initial-state_shift_in_r²SCAN_eV": 0.63, "of_which_the_change_from_the_perfect_film_eV": 0.18, "shift_with_the_hole_eV": {"r²SCAN": -0.14, "LAK": -0.1, "HSE06": -0.17}}, {"line": "In 3d of atom 22", "is": "a metal with a share of the trapped electrons", "neighbours": "O at 2.15, 2.15, 2.21, 2.26 and 2.29 Å; nearest metal Ga at 3.02 Å", "from_the_defect_Å": 2.08, "in_the_perfect_film": "O at 2.13, 2.14, 2.18, 2.20, 2.22 and 2.26 Å; nearest metal Ga at 3.00 Å", "moved_from_there_Å": 0.15, "s_electrons_gained_in_r²SCAN": 0.05, "initial-state_shift_in_r²SCAN_eV": 0.48, "of_which_the_change_from_the_perfect_film_eV": 0.44, "shift_with_the_hole_eV": {"r²SCAN": -0.08, "LAK": -0.08, "HSE06": -0.11}}], "other_atoms_within_4_Å": {"columns": "the atom (and its neighbours), its distance from the defect in Å, its initial-state shift in r²SCAN, and the change in that from the perfect film, in eV", "rows": ["In 16 (4 O, was 5 O) 2.43 0.71 0.39", "In 15 (5 O, was 6 O) 2.57 0.27 0.33", "O 97 (In3Ga) 2.85 0.74 0.29", "O 165 (In3Ga) 2.87 0.92 0.29", "O 115 (InGaZn) 2.92 -0.02 0.24", "O 105 (In4) 3.20 -0.22 -0.11", "O 134 (In3Ga) 3.21 -0.06 -0.13", "O 101 (In2Ga) 3.24 -0.14 -0.18", "O 131 (In3, was In3Ga) 3.36 0.27 0.12", "O 98 (In3Ga) 3.48 0.59 0.04", "O 136 (In4) 3.54 0.39 -0.03", "O 86 (In3Ga) 3.56 0.26 0.01", "O 78 (In3) 3.75 -0.08 -0.02", "In 29 (6 O) 3.77 0.25 0.20", "Ga 43 (4 O) 3.92 0.46 0.09"]}, "initial-state_shifts_in_r²SCAN_of_the_cell's_97_O": {"mean_change_from_the_perfect_film_of_the_12_within_4_Å_eV": 0.07, "greatest_eV": {"here": 0.92, "at_the_same_sites_in_the_perfect_film": 0.77}, "number_over_+0.8_eV": {"here": 2, "at_the_same_sites_in_the_perfect_film": 0}}, "mean_seconds_for_one_hole_on_16_vCPUs,_with_the_last_two_starting_from_r²SCAN's_orbitals": {"the start in PBEsol": 237, "r²SCAN": 358, "LAK": 498, "HSE06": 2412}, "run_times": ["r²SCAN ground state, with core levels and field gradients, in VASP, 2 runs (167 to 168 atoms): 829 to 889 s each on 16 vCPUs (AMD EPYC, Intel Xeon).", "single points with a core hole in r²SCAN, then LAK, then HSE06, in VASP, 3 runs (167 atoms): 2,838 to 4,392 s each on 16 vCPUs (AMD EPYC, Intel Xeon).", "LAK ground state, with core levels and field gradients, in VASP (167 atoms): 546 s on 16 vCPUs (AMD EPYC).", "HSE06 ground state, with core levels and field gradients, in VASP (167 atoms): 3,228 s on 16 vCPUs (AMD EPYC)."]}